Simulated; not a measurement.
{"material": "Pd5CdAs", "space_group": "P4/mmm (123)", "method": "Plane-wave PAW DFT in our DFT code, on a perfect, fully ordered crystal, which may really be disordered, or stable only at another pressure or temperature. The main method, r²SCAN, relaxed it at 0 K within its space group, and searched its primitive cell for a lower electronic or magnetic state. Its Fermi surface is in r²SCAN, PBEsol, LAK (the meta-GGA of Lebeda, Aschebrock and Kümmel), HSE06 and r²SCAN with spin–orbit coupling, all from that structure and any moments, with no further search. Spin–orbit coupling is left out unless it's named. The interpolated bands were cut into sheets at a row of energies, for a thermal mean at 295 K, and Chambers's formula was summed over the electrons' semiclassical orbits on them, without magnetic breakdown. Except in any section on phonons, the scattering isn't calculated. Every state is assumed to have either the same mean free path λ or the same relaxation time, whose size then cancels from the weak-field Hall coefficient.", "definitions": "The Hall tensor R is that of E = (R B) × J, and is negative for electrons. Its mean is a third of its trace. The Hall density is 1/|eR|, from that mean, and counts the carriers only for a single round pocket. ρλ is the resistivity times an equal path, and its mean is that of the mean conductivity. The Hall mobility is the size of the mean R over the mean resistivity, so in an anisotropic metal it mixes directions. It's left out where the anisotropy is extreme, or puts it above the mobility for every choice of axes. The ballistic conductance is per area of the named plane. x lies along a, y in the plane of a and b, and z at right angles to both.", "tests": "Our tests, as shares of a Hall tensor's largest component (or of 0.5e-10 m³/C, if that is more), for assumed scattering: in the main method, finer meshes and sheets moved about 4,000 metals' tensors at 0 K by a median 0.3%, about one in 100 by over 10%, and the worst by 56%. Our own sum over the triangles stands in for the orbits where the usual sheets failed, where ρλ differs over tenfold between directions, or where the tensors at 0 and 295 K lie very far apart. In PBEsol, VASP with BoltzTraP2 repeated 131 cells of up to 8 atoms within a median 2.5% for equal paths and 5% for equal times, though a tenth were over about 20% off, and the worst 73%. The finer settings moved the mean transverse magnetoresistance at 100 T nm by a median 0.3% of itself and up to 20%, where it's over 0.001%. HSE06's k-mesh is twice as coarse as the others', and neither it nor the phonons' meshes were tested.", "lab_check": "Our Hall coefficients missed their lab check, which was fixed beforehand for equal paths. In 15 nonmagnetic compounds at room temperature, two of them silicides and none an aluminide, the main method's differed from the measured ones by a median 59%, with one sign wrong, and 5 of 14 elements' signs were wrong too. For equal times the compounds' differed by 57%, with no sign wrong. With the phonons' own scattering they differed by 39%, with no sign wrong, in the 14 that gave a value. Most of the measurements are of films or were read off figures, and three doubtful ones were left out. Other studies of three of our worst misses, which we looked for only afterwards, differ from those used by up to tenfold and lie nearer to ours, so these figures may overstate our errors up to twofold.", "series": ["Crystals in P4/mmm with 1 As, 1+4 Pd and 1 X in the primitive cell: Hall coefficients", "Crystals in P4/mmm with 1 Cd, 1+4 Pd and 1 X in the primitive cell: Hall coefficients"], "doubts": ["Some of these results are doubtful; see the notes after them."], "with_the_phonons'_scattering": "Its phonons weren't calculated, so its stability is unchecked too.", "Hall_coefficient_at_295_K_for_assumed_scattering_1e-10_m3_C": {"r²SCAN": {"equal_mean_free_paths": {"field along a": 3.65, "field along c": 0.471, "mean": 2.59}, "equal_relaxation_times": {"field along a": 1.44, "field along c": -1.31, "mean": 0.522}}, "PBEsol": {"equal_mean_free_paths": {"field along a": 3.37, "field along c": 0.184, "mean": 2.31}, "equal_relaxation_times": {"field along a": 1.37, "field along c": -1.72, "mean": 0.337}}, "LAK": {"equal_mean_free_paths": {"field along a": 3.47, "field along c": 0.433, "mean": 2.46}, "equal_relaxation_times": {"field along a": 1.39, "field along c": -0.705, "mean": 0.688}}, "HSE06": {"equal_mean_free_paths": {"field along a": 3.65, "field along c": 0.389, "mean": 2.56}, "equal_relaxation_times": {"field along a": 1.58, "field along c": -1.17, "mean": 0.662}}, "r²SCAN with spin–orbit coupling": {"equal_mean_free_paths": {"field along a": 3.74, "field along c": 0.178, "mean": 2.55}, "equal_relaxation_times": {"field along a": 1.53, "field along c": -1.5, "mean": 0.524}}}, "its_mean_for_equal_paths": {"sign": "All 5 methods with a value have it positive, though they share that assumption.", "range_across_methods_1e-10_m3_C": 0.28, "as_percent_of_their_mean_size": 11.0}, "from_that_mean": {"r²SCAN": {"sign": "as of holes", "Hall_density_1e22_per_cm3": 2.41, "Hall_density_per_atom": 0.389, "Hall_mobility_for_each_nm_of_path_cm2_V_s": 1.71}, "PBEsol": {"sign": "as of holes", "Hall_density_1e22_per_cm3": 2.7, "Hall_density_per_atom": 0.436, "Hall_mobility_for_each_nm_of_path_cm2_V_s": 1.56}, "LAK": {"sign": "as of holes", "Hall_density_1e22_per_cm3": 2.54, "Hall_density_per_atom": 0.409, "Hall_mobility_for_each_nm_of_path_cm2_V_s": 1.6}, "HSE06": {"sign": "as of holes", "Hall_density_1e22_per_cm3": 2.43, "Hall_density_per_atom": 0.393, "Hall_mobility_for_each_nm_of_path_cm2_V_s": 1.62}, "r²SCAN with spin–orbit coupling": {"sign": "as of holes", "Hall_density_1e22_per_cm3": 2.45, "Hall_density_per_atom": 0.395, "Hall_mobility_for_each_nm_of_path_cm2_V_s": 1.67}}, "by_band_in_r²SCAN_for_equal_paths": {"about": "The bands near the Fermi level, upwards in energy, but for those with next to no part. Two that a screw axis sticks together on a face of the zone count as one.", "bands": [{"percent_of_the_conductivity": 24.0, "part_of_the_mean_Hall_coefficient_1e-10_m3_C": 2.4}, {"percent_of_the_conductivity": 71.5, "part_of_the_mean_Hall_coefficient_1e-10_m3_C": 0.9}, {"percent_of_the_conductivity": 4.5, "part_of_the_mean_Hall_coefficient_1e-10_m3_C": -0.714}]}, "magnetoresistance": {"about": "The rise of the resistivity in a field, in % and to no finer than 0.001, for equal paths. It depends only on the field times the path. A mean is over fields and currents along x, y and z. These values have no lab check.", "transverse_mean": {"r²SCAN": {"100 T nm": 1.5, "1000 T nm": 41.0}, "PBEsol": {"100 T nm": 1.5, "1000 T nm": 41.0}, "LAK": {"100 T nm": 1.4, "1000 T nm": 39.0}, "HSE06": {"100 T nm": 1.4, "1000 T nm": 38.0}, "r²SCAN with spin–orbit coupling": {"100 T nm": 1.5, "1000 T nm": 40.0}}, "longitudinal_mean": {"r²SCAN": {"100 T nm": 0.57, "1000 T nm": 12.0}, "PBEsol": {"100 T nm": 0.64, "1000 T nm": 14.0}, "LAK": {"100 T nm": 0.51, "1000 T nm": 11.0}, "HSE06": {"100 T nm": 0.48, "1000 T nm": 9.9}, "r²SCAN with spin–orbit coupling": {"100 T nm": 0.52, "1000 T nm": 12.0}}, "in_r²SCAN_at_100_T_nm": {"field along x": {"current along x": 0.74, "current along y": 2.5, "current along z": 1.1}, "field along y": {"current along x": 2.5, "current along y": 0.74, "current along z": 1.1}, "field along z": {"current along x": 0.96, "current along y": 0.96, "current along z": 0.22}}}, "Fermi_surface": {"r²SCAN": {"rho_lambda_1e-16_ohm_m2": {"along a": 16.7, "along c": 12.7, "mean": 15.1}, "mean_speed_1e5_m_s": 7.25, "ballistic_conductance_1e15_S_m2": {"(001)": 0.538, "(100)": 0.433, "(110)": 0.477, "(101)": 0.488, "(111)": 0.492}}, "PBEsol": {"rho_lambda_1e-16_ohm_m2": {"along a": 16.5, "along c": 12.2, "mean": 14.8}, "mean_speed_1e5_m_s": 6.72, "ballistic_conductance_1e15_S_m2": {"(001)": 0.563, "(100)": 0.443, "(110)": 0.488, "(101)": 0.498, "(111)": 0.499}}, "LAK": {"rho_lambda_1e-16_ohm_m2": {"along a": 16.8, "along c": 13.2, "mean": 15.4}, "mean_speed_1e5_m_s": 7.52, "ballistic_conductance_1e15_S_m2": {"(001)": 0.517, "(100)": 0.427, "(110)": 0.47, "(101)": 0.481, "(111)": 0.487}}, "HSE06": {"rho_lambda_1e-16_ohm_m2": {"along a": 17.1, "along c": 13.9, "mean": 15.9}, "mean_speed_1e5_m_s": 8.72, "ballistic_conductance_1e15_S_m2": {"(001)": 0.496, "(100)": 0.417, "(110)": 0.459, "(101)": 0.468, "(111)": 0.476}}, "r²SCAN with spin–orbit coupling": {"rho_lambda_1e-16_ohm_m2": {"along a": 16.9, "along c": 12.7, "mean": 15.2}, "mean_speed_1e5_m_s": 7.12, "ballistic_conductance_1e15_S_m2": {"(001)": 0.538, "(100)": 0.428, "(110)": 0.472, "(101)": 0.485, "(111)": 0.488}}}, "at_0_K": {"Hall_coefficient_1e-10_m3_C": {"r²SCAN": {"equal_mean_free_paths": {"field along a": 4.01, "field along c": 0.47, "mean": 2.83}, "equal_relaxation_times": {"field along a": 1.49, "field along c": -1.33, "mean": 0.549}}}, "largest_change_of_a_component_with_finer_meshes_and_sheets_in_r²SCAN": {"equal_mean_free_paths": {"1e-10_m3_C": 0.005, "percent_of_the_largest_component": 0.1}, "equal_relaxation_times": {"1e-10_m3_C": 0.006, "percent_of_the_largest_component": 0.4}}}, "copper_calculated_likewise": {"Hall_coefficient_at_295_K_1e-10_m3_C": {"with_the_phonons'_scattering": {"r²SCAN": -0.399, "PBEsol": -0.389, "RPBE": -0.477}, "equal_mean_free_paths": {"r²SCAN": -0.357, "PBEsol": -0.358, "LAK": -0.35, "HSE06": -0.375}, "equal_relaxation_times": {"r²SCAN": -0.452, "PBEsol": -0.453, "LAK": -0.444, "HSE06": -0.472}}, "transverse_magnetoresistance_at_100_T_nm_percent": {"r²SCAN": 0.027, "PBEsol": 0.027, "LAK": 0.027, "HSE06": 0.028}}, "structure_in_r²SCAN": {"conventional_cell": {"lengths_A": [4.0055, 4.0055, 7.04], "angles_deg": [90.0, 90.0, 90.0]}, "primitive_vectors_A": [[4.0055, 0.0, 0.0], [0.0, 4.0055, 0.0], [0.0, 0.0, 7.04]], "fractional_sites": [["Pd", 0.0, 0.0, 0.0], ["Pd", 0.0, 0.5, 0.2898], ["Pd", 0.5, 0.0, 0.2898], ["Pd", 0.0, 0.5, 0.7102], ["Pd", 0.5, 0.0, 0.7102], ["Cd", 0.5, 0.5, 0.0], ["As", 0.0, 0.0, 0.5]]}, "notes_on_the_results": {"doubts": ["For a field along at least one axis, the Hall coefficient's sign depends on the scattering."]}, "run_times": ["r²SCAN relaxation of the crystal, with a search for lower electronic states, in our DFT code (7 atoms): 106 s on 32 vCPUs (Intel Xeon).", "r²SCAN Fermi sheets at 295 K, with their orbits in a magnetic field, in our DFT code (7 atoms): 161 s on 16 vCPUs (AMD EPYC).", "r²SCAN Fermi sheets at 0 K, with their orbits in a magnetic field, in our DFT code, 2 runs (7 atoms): 16 to 36 s each on 16 vCPUs (AMD EPYC).", "PBEsol Fermi sheets at 295 K, with their orbits in a magnetic field, in our DFT code (7 atoms): 131 s on 16 vCPUs (Intel Xeon).", "LAK Fermi sheets at 295 K, with their orbits in a magnetic field, in our DFT code (7 atoms): 83 s on 16 vCPUs (AMD EPYC).", "HSE06 Fermi sheets at 295 K, with their orbits in a magnetic field, in our DFT code (7 atoms): 151 s on 16 vCPUs (AMD EPYC).", "r²SCAN with spin–orbit coupling Fermi sheets at 295 K, with their orbits in a magnetic field, in our DFT code (7 atoms): 136 s on 16 vCPUs (Intel Xeon)."]}